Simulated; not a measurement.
{"formula": "Fe0.5Al0.5Pt3", "space_group": "Pm-3m", "property": "random alloy", "of": {"alloy": "Fe1-xAlxPt3", "x": 0.5}, "method": {"name": "r²SCAN on a special quasirandom cell of 64 atoms, at 0 K and without the entropy of mixing", "program": "The DFT code, and icet 4.0 for the arrangement", "known_error": "We have no test on such alloys, and in our tests on eight alloys of two metals, the mixing energy missed the measured or fitted one by 17 meV per atom on average, and by 48 in Cu–Au."}, "notes": ["In our tests on metals, r²SCAN made strong magnets' moments 14% too large on average, and gave moments to many that have no magnetic order, which can also shift a mixing energy.", "The distances are means over each shared site's 12 nearest atoms.", "The formation energy is relative to fcc Al, ferromagnetic bcc Fe and fcc Pt.", "r²SCAN puts the magnetic metals Cr, Fe and Co too low in energy beside many of their compounds, so one that has been made can seem unstable, most of all where that element is among its competing phases. In our tests, the formation energies of CoSb, Co₂P, Zr₂Co, HfCo₂, FeGe, FeSi and Cr₃Si lay about 0.1 to 0.2 eV per atom above measured ones, but those of Pt's alloys with Cr or Fe (CrPt₃, FePt, FePt₃ and Fe₃Pt) lay about as far below."], "structure": {"cell": {"a": 3.887}, "sites": [[{"Fe": 0.5, "Al": 0.5}, "1a", 0, 0, 0], ["Pt", "3c", 0, 0.5, 0.5]], "relaxed_in": "r²SCAN", "starting_structure": "one between the relaxed FePt3 and Pt3Al, both begun in the structure of FePt3, which is a measured one from the Crystallography Open Database"}, "values": {"mixing_energy_meV_per_atom": 0.7, "interaction_parameter_eV_per_shared_site": 0.012, "formation_energy_eV_per_atom": -0.508, "net_spin_moment_μB_per_atom": 0.0, "mean_sizes_of_spin_moments_in_atomic_spheres_μB": {"Fe": 3.62, "Pt": 0.06}, "density_g_per_cm3": 17.71, "volume_Å3_per_atom": 14.69, "volume_above_vegards_law_percent": 0.1, "mean_nearest_neighbour_distances_Å": {"Fe–Pt": 2.75, "Al–Pt": 2.75}}, "ground_state": {"method": "r²SCAN", "program": "dft", "energy_above_hull_meV_per_atom": 9}, "notes_on_the_results": {"notes": ["By a learned potential, Pt3Al would distort in this structure and gain 8 meV per atom. Its energy and volume leave that out, while the alloy's cell was free to distort, so the mixing energy may be too low, and the departure from Vegard's law may be the distortion's.", "Among measured and predicted phases the hull is of Pt3Al (P4/mbm) and FePt3 (Pm-3m), and lies 8 meV per atom below the end members in this structure, from which the mixing energy is taken.", "The mixing energy takes the end members on the cell's own k-points, and would be 0.8 meV per atom with them on their usual meshes. In our tests on small cells of metals, the k-points left errors of up to 4 meV per atom in the mixing energy.", "The cell's spins were started in the antiferromagnetic order that was found for FePt3. No other start was tried, so a lower state may exist, and a real alloy's spins may be disordered. The mixing energy is taken from each end member's own lowest state, which for Pt3Al has no moments.", "The structure is the supercell's average, in FePt3's symmetry, and the atoms lie up to 0.01 Å from its sites. A learned potential took the relaxation's first steps, and DFT finished it."]}, "run_times": {"this_property": ["r²SCAN single point, 9 runs: from 4 s (4 atoms, 686 k-points, light settings) to 11 s (8 atoms, 432 k-points, spin-polarised, light settings) on 4 vCPUs, summing to 79 s.", "r²SCAN single point, 3 runs (spin-polarised): from 13 s (16 atoms, 256 k-points, light settings) to 81 s (16 atoms, 864 k-points) on 16 vCPUs, summing to 2.0 min.", "r²SCAN relaxation (4 atoms, 686 k-points, spin-polarised, 5 steps): 7 s on 4 vCPUs (AMD EPYC).", "r²SCAN relaxation, 3 runs (spin-polarised, 5 steps): from 15 s (4 atoms, 3,456 k-points) to 44 s (8 atoms, 300 k-points) on 16 vCPUs, summing to 90 s.", "r²SCAN single point (4 atoms, 686 k-points, spin-polarised, light settings): 10 s on 4 vCPUs (AMD EPYC).", "r²SCAN single point with band energies (8 atoms, 1,728 k-points, bands at 175 k-points, spin-polarised): 30 s on 16 vCPUs (AMD EPYC).", "r²SCAN single point with density of states (8 atoms, 144 k-points, 1,152-point k-mesh for the density of states, spin-polarised): 19 s on 4 vCPUs (AMD EPYC).", "r²SCAN+SOC single point with density of states (8 atoms, 144 k-points, 1,152-point k-mesh for the density of states): 2.0 min on 16 vCPUs (Intel Xeon).", "The learned potential PET-MAD, first guess at the structure, which DFT may not use (4 atoms): 11 s on 4 vCPUs (AMD EPYC).", "r²SCAN single point, 6 runs: from 5 s (4 atoms, 128 k-points, spin-polarised) to 29 s (8 atoms, 1,000 k-points, spin-polarised) on 4 vCPUs (AMD EPYC), summing to 57 s.", "r²SCAN single point (64 atoms, 5×5×5 k-mesh, spin-polarised): 7.7 min on 16 vCPUs (AMD EPYC).", "r²SCAN relaxation, 2 runs (4 atoms): 8 s (686 k-points, 5 steps) and 13 s (3,456 k-points, 4 steps) on 4 vCPUs (AMD EPYC).", "r²SCAN relaxation (64 atoms, 48 k-points, spin-polarised, 4 steps): 6.0 min on 16 vCPUs (AMD EPYC).", "r²SCAN single point with band energies (4 atoms, 686 k-points, bands at 140 k-points): 8 s on 4 vCPUs (AMD EPYC).", "The learned potential PET-OMat, relaxations of the shaken end members, with the choice of their supercell (64 atoms): 41 s on 4 vCPUs (AMD EPYC).", "icet and the learned potential PET-OMat, search for a special quasirandom structure, and its relaxation to start DFT from (64 atoms): 22 s on 4 vCPUs (AMD EPYC).", "Together these used 5.6 vCPU-hours.", "Of these, the runs added for a random alloy's supercell (methods run: r²SCAN, a learned potential) used 5.0 vCPU-hours.", "A calculation may also rest on runs that weren't added for it.", "Its runs, timed or not, include those on its pure end members."]}}